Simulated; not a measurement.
{"formula": "Sr3RuN3", "space_group": "Cmcm", "property": "relaxed structure and formation energy", "method": {"name": "r²SCAN", "program": "dft", "known_error": "On compounds other than oxides and halides in our tests, it missed measured formation enthalpies by 0.06 eV per atom and volumes by 1.6% on average. Its competing phases and elements may have used any of our builds. Put on one zero, their energies agreed within 0.13 meV per atom in nine of ten, but about one magnetic run in fifty ended in another state."}, "notes": ["A learned potential took the relaxation's first steps, and DFT finished it. No distortion of lower symmetry was looked for, except any that an order of spins or orbitals brings, so the crystal may be unstable against one.", "The hull is built from a list of measured and predicted phases of these elements, in the same method. Most of those were relaxed by a learned potential and then loosely by DFT, which in a few left the potential's cell as it was.", "In our tests the cohesive energies of 22 transition metals missed by 0.4 eV per atom on average, and a compound carries its elements' errors in proportion.", "A label such as Sr1 counts that element's sites, in the structure's order.", "The formation energy is relative to fcc Sr (ferromagnetic in r²SCAN, unlike the real metal; the moments lower that metal by about 8 meV per Sr atom), hcp Ru and N₂ molecules.", "The calculation leaves out spin–orbit coupling, which is strong on Ru, and can change or remove the moments, and with them the order and any gap.", "r²SCAN can choose the wrong magnetic order, or give one to a crystal that really has none."], "caution": "Some of these results are doubtful; see the notes after them.", "values": {"formation_energy_eV_per_atom": -0.716, "energy_above_hull_meV_per_atom": 0, "cohesive_energy_eV_per_atom": 4.44, "band_gap_eV": 0.15, "gap_is_direct": false, "least_direct_gap_eV": 0.19, "density_g_per_cm3": 5.25, "volume_Å3_per_atom": 18.36, "magnetic_order": "antiferromagnetic", "kind_of_order_is_decided_in_this_method": true, "net_moment_μB_per_formula_unit": 0.0, "dimensions_of_bonding": 3, "is_polar": false, "nearest_neighbours_Å": {"Ru–N": 1.86, "Sr–N": 2.51}, "neighbours": {"Sr1": "5 N (1 at 2.51, 2 at 2.69 and 2 at 2.72 Å) [SrN₅ square pyramid]", "Sr2": "5 N at 2.57 to 2.88 Å", "Ru": "3 N (2 at 1.86 and 1 at 1.95 Å) [RuN₃ trigonal plane]", "N1": "1 Ru at 1.95 Å and 5 Sr (1 at 2.51, 2 at 2.57 and 2 at 2.69 Å)", "N2": "1 Ru at 1.86 Å and 5 Sr at 2.66 to 2.88 Å"}, "shortest_distances_of_other_pairs_Å": {"Sr–Ru": 3.27, "Sr–Sr": 3.5}, "lowest_mixture_of_other_formulas": [{"formula": "Sr8Ru3N8", "space_group": "C2/m", "share_of_atoms": 0.905, "formation_energy_eV_per_atom": -0.694, "structure_is_by_analogy": true}, {"formula": "SrN", "space_group": "C2/m", "share_of_atoms": 0.095, "formation_energy_eV_per_atom": -0.679, "structure_is_from": "the Materials Project"}], "energy_above_that_mixture_meV_per_atom": -23}, "structure": {"cell": {"a": 8.849, "b": 10.809, "c": 5.374}, "sites": [["Sr", "4c", 0, 0.1075, 0.25], ["Sr", "8g", 0.2093, 0.382, 0.25], ["Ru", "4c", 0, 0.6953, 0.25], ["N", "4c", 0, 0.8755, 0.25], ["N", "8g", 0.1939, 0.628, 0.25]], "relaxed_in": "r²SCAN", "before_relaxation": {"source": "a calculated one from the Alexandria database", "space_group": "Cmcm", "cell": {"a": 8.904, "b": 10.911, "c": 5.392}, "sites": [["Sr", "4c", 0, 0.1077, 0.25], ["Sr", "8g", 0.2095, 0.3827, 0.25], ["Ru", "4c", 0, 0.697, 0.25], ["N", "4c", 0, 0.8751, 0.25], ["N", "8g", 0.193, 0.6261, 0.25]]}}, "notes_on_the_results": {"notes": ["Through its 5 N, Sr1 shares edges with 8 Sr, and corners with 4 Sr (Sr–N–Sr 77 to 172°) and 5 Ru. Through its 5 N, Sr2 shares edges with 7 Sr and 1 Ru, and corners with 6 Sr (Sr–N–Sr 77 to 177°) and 3 Ru. Through its 3 N, Ru shares edges with 2 Sr, and corners with 11 Sr.", "Another structure of this formula, one from the Materials Project in space group P6_3/m, lies 1 meV per atom below the crystal, which counts as a tie, and its volume is about 8% larger.", "The band gap is indirect, from the zone-boundary point k = (0, 1, 0) to a point near k = (0.45, 0.04, 0). The least direct gap lies at a point near k = (0.51, 0.02, 0). Here k is in the reciprocal axes of the conventional cell.", "Calculated moments can open a gap as narrow as this crystal's in one that is really a metal, as r²SCAN's do in TaSe₂, though a real gap may also be wider."]}, "run_times": {"relaxation_and_ground_state": ["The learned potential PET-MAD, first guess at the structure, which DFT may not use (14 atoms): 12 s on 4 vCPUs (AMD EPYC).", "r²SCAN single point, 2 runs (14 atoms): 12 s (192 k-points, light settings) and 13 s (48 k-points, spin-polarised) on 4 vCPUs (AMD EPYC).", "r²SCAN single point, 12 runs (spin-polarised): from 9 s (14 atoms, 192 k-points, light settings) to 24 s (28 atoms, 96 k-points, light settings) on 16 vCPUs (AMD EPYC), summing to 3.2 min.", "r²SCAN relaxation, 2 runs (14 atoms, spin-polarised): 20 s (180 k-points, 7 steps) and 21 s (90 k-points, 5 steps) on 16 vCPUs (AMD EPYC).", "r²SCAN single point with band energies, 3 runs (14 atoms, 180 k-points, spin-polarised): from 23 s (bands at 31 k-points) to 33 s (bands at 89 k-points) on 16 vCPUs (AMD EPYC), summing to 81 s.", "Together these used 87 vCPU-minutes."]}}